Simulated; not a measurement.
{"formula": "K2NaYCl6", "space_group": "P2_1/c", "property": "effective masses", "method": {"name": "r²SCAN+rVV10 without spin–orbit coupling or phonons, as the bare bands' conductivity masses, averaged over each edge's carriers at 300 K", "program": "The DFT code and BoltzTraP2 26.3.1"}, "notes": ["A carrier's mass is the harmonic mean over directions.", "The distance to the next band is the least at one k-point, among the states within 0.1 eV of the edge.", "Coordinates of k are in the reciprocal axes of the conventional cell.", "The remaining notes are on the crystal's structure and ground state.", "The gap of a halide in r²SCAN+rVV10 is typically 25 to 35% too narrow, by our tests."], "caution": "Some of these results are doubtful; see the notes after them.", "structure": {"cell": {"a": 7.093, "b": 7.534, "c": 12.394, "beta": 124.11}, "sites": [["K", "4e", 0.2224, 0.0764, 0.7487], ["Na", "2a", 0, 0, 0], ["Y", "2d", 0.5, 0, 0.5], ["Cl", "4e", 0.147, 0.1896, 0.4497], ["Cl", "4e", 0.2637, 0.7049, 0.4479], ["Cl", "4e", 0.3572, 0.0272, 0.2542]], "relaxed_in": "r²SCAN+rVV10", "starting_structure": "a calculated one from the Alexandria database"}, "values": {"electron_mass_mₑ": 14, "electron_masses_by_direction_mₑ": {"along b": 9.0, "at 14° from the normal to the ab plane": 15, "at 14° from a": 26}, "electron_density_of_states_mass_mₑ": 14, "effective_density_of_conduction_states_at_300_K_per_cm3": 1.3e+21, "conduction_bottom_at": "zone-boundary point k = (0.5, 0, 0)", "distance_to_the_next_conduction_band_eV": 0.0, "hole_mass_mₑ": 16, "hole_masses_by_direction_mₑ": {"at 16° from the normal to the ab plane": 8.8, "along b": 25, "at 16° from a": 31}, "hole_density_of_states_mass_mₑ": 17, "effective_density_of_valence_states_at_300_K_per_cm3": 1.8e+21, "valence_top_at": "zone-boundary point k = (0.5, 0, 0)", "distance_to_the_next_valence_band_eV": 0.0}, "ground_state": {"method": "r²SCAN+rVV10", "program": "dft", "energy_above_hull_meV_per_atom": 12, "magnetic_order": "none"}, "notes_on_the_results": {"notes": ["With spin–orbit coupling the conduction bottom is at Γ, so the electrons' masses may differ from these.", "With spin–orbit coupling the valence top is at Γ, so the holes' masses may differ from these.", "The remaining notes are on the crystal's structure and ground state.", "Learned potentials relaxed some other structures of this formula and put them higher, and DFT didn't calculate them, so one may still be lower."], "on_the_method": {"known_error": "We have no test on bands as narrow as its electrons' and holes', whose masses depend strongly on the functional, and whose real carriers often hop as small polarons."}}, "run_times": {"this_property": ["r²SCAN+rVV10 single point with band energies, 6 runs (20 atoms, 24 k-points): from 6 s (bands at 33 k-points) to 59 s (bands at 320 k-points) on 16 vCPUs, summing to 2.5 min.", "r²SCAN+rVV10 single point with band energies (20 atoms, 24 k-points, bands at 1 k-point): 14 s on 4 vCPUs (Intel Xeon).", "BoltzTraP2, band interpolation and Boltzmann transport (20 atoms, 20 bands, 403 irreducible k-points): 15 s on 4 vCPUs (AMD EPYC).", "Together these used 42 vCPU-minutes."]}}